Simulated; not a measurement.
{"film": "amorphous HfO₂", "gas": "H₂", "method": "Plane-wave PAW DFT in VASP 6.6.1, at Γ, in fixed periodic cells with one neutral molecule or atom of the gas. The learned potential PET-MAD-S 1.6, with D3, proposed the sites and paths, and chose the optimiser's steps. Any structure here was then relaxed on r²SCAN+rVV10's own forces, with a cutoff of 400 eV and VASP's standard PAW datasets for most non-metals. Those settings also gave the vibrations, and leave multiple bonds such as N₂'s about 1% too long. Energies are single points at those structures, with more accurate datasets and a cutoff of 600 eV, in r²SCAN+rVV10, rev-vdW-DF2, PBE0-D3(BJ) and r²SCAN. The last lacks long-range dispersion, and any of them may prefer another site or path than the first's. Spin is assumed to be absent. Energies have no zero-point or thermal term, unless they say so.", "cells": "The film is modelled by 6 periodic cells, with no surface, which were chosen from 12 for a low energy and a wide gap. First the learned potential PET-MAD-S 1.6 quenched them from the melt at a median of about 70 K/ps, with springs to keep hot anions from pairing. r²SCAN, in an earlier build of our DFT code, then aged each by keeping whichever of over 100 local disturbances lowered it, and r²SCAN+rVV10 relaxed it to zero stress. This case tried 5 of them, with their atoms relaxed again in VASP.", "check_against_measurements": "This case has no verdict of its own. r²SCAN+rVV10's medians, with zero-point energy, were compared with measurements by marks that were set beforehand. For He, Ne, H₂, O₂, Ar and N₂ in plain, melt-quenched amorphous SiO₂ they're 0.07 eV from silica glass's heats of solution on average, and five bind too strongly. That passes the mark of 0.1 eV, but is 64% of their mean size, so it shows little more than that they're small. SiO₂ of ordinary density that was built by bond switching does the same.", "known_errors": "These are in r²SCAN+rVV10, with percentages of the values' mean size. A case's cells scatter by 0.12 eV (33%) on average, as a standard deviation, so a median of five is itself rough. In cells of 22 films, nearly all of light elements, eight k-points, relaxing at the final settings, or single points in a second code (our DFT code) each moved the value by at most 0.006 eV (under 2%) on average, as did eight copies of the cell with one molecule, in the learned potential. A harder search from another seed found a site more than 0.05 eV lower in 1 of 30 cells, by 0.38 eV (57% of that one).", "film_alone": {"atoms_in_a_cell": {"Hf": 36, "O": 72}, "density_g_per_cm3": 9.67, "median_gap_at_Γ_eV": {"r²SCAN+rVV10": 4.43, "rev-vdW-DF2": 3.94, "PBE0-D3(BJ)": 6.33, "r²SCAN": 4.45}}, "definitions": "A cell's energy of solution is that of moving one molecule or atom from the vacuum to the lowest site found in that cell, and is negative where it binds. The gas has to stay whole, with no new covalent bond, though it may bind to a metal's ion, and H₂O, NH₃, HF and H₂ to any cation. The potential relaxed it from dozens of starts in each cell, and r²SCAN+rVV10 from the lowest few of those. A real film also has rare sites that cells so small lack, which could hold the first of a gas more tightly. The gas's vibrations are harmonic, with the film held. One whose force constant is negative or under 0.05 eV/Å² is listed as soft, and is raised to that wherever it's used. The film's strain energy is that of its atoms as they stand, with the gas taken away, minus the relaxed film's. Two of the film's atoms count as bonded up to 0.33 Å beyond their covalent radii's sum, but not a metal to a metal, Si or Ge, nor two cations that only share an edge. A bond is listed as broken or made only if their distance also changes by more than 0.5 Å.", "cells_with_a_value": 5, "doubts": ["Some of these results are doubtful; see the notes after them."], "free_gas_in_r²SCAN+rVV10": {"bonds_Å": [0.742], "wavenumbers_per_cm": [4400]}, "median_energy_of_solution_eV": {"r²SCAN+rVV10": 0.21, "rev-vdW-DF2": 0.32, "PBE0-D3(BJ)": 0.13, "r²SCAN": 0.34}, "methods_with_dispersion_agree": {"on_the_sign": true, "spread_eV": 0.19, "as_a_percent_of_r²SCAN+rVV10's": 90}, "r²SCAN+rVV10's_median_with_the_gas's_zero-point_energy_eV": 0.37, "by_cell": {"cell 1": {"energy_above_the_free_gas_eV": {"r²SCAN+rVV10": 0.36, "rev-vdW-DF2": 0.44, "PBE0-D3(BJ)": 0.3, "r²SCAN": 0.51}, "r²SCAN+rVV10": {"zero-point_energy_above_the_free_gas's_eV": 0.17, "gas's_wavenumbers_per_cm": [250, 380, 580, 700, 960, 4210], "gas's_bonds_Å": [0.753], "nearest_contacts_Å": "H···O 1.97, H···Hf 2.23, H···O 2.25, H···O 2.29, H···O 2.48, H···O 2.53", "gas's_Bader_charge": -0.01, "from_its_centre_to_the_untouched_film's_nearest_atom_Å": 2.1, "film's_largest_move_Å": "O 0.23", "film's_strain_energy_eV": 0.15, "film's_bonds_changed": "none", "gas's_atoms_from_its_centre_Å": "H -0.18 0.21 0.25; H 0.18 -0.21 -0.25", "film's_atoms_within_4_Å_of_that_centre": "O 1.02 -1.98 0.02; Hf -1.17 1.54 -1.25; O -2.38 0.41 -0.18; O -0.41 2.48 0.45; O 0.84 1.61 -1.79; O 1.69 1.39 1.48; O -1.01 -2.25 1.04; O -1.45 -0.31 -2.57; O -1.45 0.85 2.51; Hf 0.92 -2.07 2.12; Hf 1.61 2.75 -0.24; O 1.65 -1.31 -2.43; Hf -2.65 -1.56 -1.14; Hf 0.14 2.07 2.63; O -0.96 -2.62 -1.91; O 2.83 -1.31 1.44; Hf 2.80 -1.91 -0.79; O 3.46 0.00 -0.56; Hf -0.27 -3.65 -0.28; O 0.42 -0.55 3.61; Hf -3.37 0.07 1.64; Hf 2.16 0.61 -3.08"}}, "cell 2": {"energy_above_the_free_gas_eV": {"r²SCAN+rVV10": 0.58, "rev-vdW-DF2": 0.83, "PBE0-D3(BJ)": 0.36, "r²SCAN": 0.7}, "r²SCAN+rVV10": {"zero-point_energy_above_the_free_gas's_eV": 0.19, "gas's_wavenumbers_per_cm": [310, 420, 640, 950, 1060, 4050], "gas's_bonds_Å": [0.762], "nearest_contacts_Å": "H···O 1.88, H···Hf 2.14, H···O 2.27, H···O 2.38, H···O 2.44, H···O 2.48", "gas's_Bader_charge": 0.0, "from_its_centre_to_the_untouched_film's_nearest_atom_Å": 1.44, "film's_largest_move_Å": "O 1.12", "film's_strain_energy_eV": 0.46, "part_of_that_which_stays_once_the_film_is_relaxed_without_the_gas_eV": 0.38, "film's_bonds_changed": {"broken": {"Hf–O": 4}, "made": {"Hf–O": 6}}, "gas's_atoms_from_its_centre_Å": "H -0.17 -0.34 -0.05; H 0.17 0.34 0.05", "film's_atoms_within_4_Å_of_that_centre": "Hf -2.00 0.65 0.42; O 1.63 1.35 -0.55; O 1.77 -1.44 -0.88; O 0.88 -1.72 1.66; O -2.11 -1.52 -0.07; O -0.87 1.46 2.05; O -1.15 2.36 -0.49; O -2.12 0.56 -1.67; Hf -1.14 -2.28 1.69; Hf 2.78 -1.17 0.87; O -0.63 -1.91 -2.44; Hf 2.37 0.17 -2.13; O -2.31 -0.55 2.19; Hf 0.60 2.95 -1.24; O 2.64 0.51 1.94; Hf 0.63 -3.00 -1.33; Hf -2.61 -1.23 -2.26; O 1.20 1.60 -3.08; O -0.65 -3.66 0.07; Hf 3.00 2.24 0.77; O 3.81 0.28 -0.30; O 1.43 3.62 0.58; O -3.15 2.17 1.08"}}, "cell 3": {"energy_above_the_free_gas_eV": {"r²SCAN+rVV10": -0.05, "rev-vdW-DF2": 0.03, "PBE0-D3(BJ)": -0.08, "r²SCAN": 0.09}, "r²SCAN+rVV10": {"zero-point_energy_above_the_free_gas's_eV": 0.15, "gas's_wavenumbers_per_cm": [320, 490, 530, 610, 800, 4150], "gas's_bonds_Å": [0.758], "nearest_contacts_Å": "H···O 2.20, H···O 2.24, H···O 2.34, H···Hf 2.41, H···O 2.44, H···O 2.61", "gas's_Bader_charge": -0.01, "from_its_centre_to_the_untouched_film's_nearest_atom_Å": 2.41, "film's_largest_move_Å": "O 0.12", "film's_strain_energy_eV": 0.05, "film's_bonds_changed": "none", "gas's_atoms_from_its_centre_Å": "H -0.15 0.14 0.32; H 0.15 -0.14 -0.32", "film's_atoms_within_4_Å_of_that_centre": "Hf -1.80 0.70 -1.48; O -1.35 -1.33 -1.67; O -0.98 -1.82 1.52; O -0.57 0.74 2.39; O 1.32 0.14 -2.21; O 1.32 2.27 0.60; O -0.32 2.12 -1.80; O -2.88 -0.27 -0.04; O -1.75 2.28 0.34; Hf 1.74 1.86 -1.44; Hf -2.24 -2.29 0.04; Hf -0.29 2.61 1.87; O 1.58 -2.80 0.72; O 2.01 0.26 2.71; O 3.35 1.05 -0.35; Hf -2.00 -0.64 2.85; Hf 3.06 1.52 1.59; Hf 0.76 -2.70 2.66; O -1.02 -3.67 -0.87; Hf -0.40 -2.76 -2.75; O -1.64 0.60 -3.55"}}, "cell 4": {"energy_above_the_free_gas_eV": {"r²SCAN+rVV10": 0.11, "rev-vdW-DF2": 0.21, "PBE0-D3(BJ)": 0.06, "r²SCAN": 0.24}, "r²SCAN+rVV10": {"zero-point_energy_above_the_free_gas's_eV": 0.18, "gas's_wavenumbers_per_cm": [370, 490, 560, 770, 1060, 4080], "gas's_bonds_Å": [0.761], "nearest_contacts_Å": "H···O 1.97, H···Hf 2.25, H···O 2.36, H···O 2.36, H···O 2.43, H···O 2.44", "gas's_Bader_charge": 0.0, "from_its_centre_to_the_untouched_film's_nearest_atom_Å": 2.18, "film's_largest_move_Å": "O 0.15", "film's_strain_energy_eV": 0.07, "film's_bonds_changed": "none", "gas's_atoms_from_its_centre_Å": "H 0.13 0.06 0.35; H -0.13 -0.06 -0.35", "film's_atoms_within_4_Å_of_that_centre": "Hf -1.54 1.56 0.45; O -0.36 -1.13 -1.99; O 2.51 0.32 -0.02; O 0.23 2.34 0.98; O -2.13 -0.11 1.40; O -0.62 -2.50 0.67; O -1.56 1.48 -1.58; O 0.15 -0.39 2.67; Hf 0.50 -2.67 -1.10; Hf 2.28 2.29 0.46; O 2.39 -1.61 -1.61; Hf 0.82 -2.44 2.25; O 2.45 -1.19 2.17; O 1.61 0.60 -3.11; O 1.92 -2.99 0.49; Hf 3.36 -1.50 0.44; Hf -0.09 -0.24 -3.71; O -3.66 1.01 -0.31; Hf -1.68 -0.83 3.32; Hf 3.24 0.31 -2.03; O 0.89 3.62 -1.24; O 2.61 1.74 2.46"}}, "cell 5": {"energy_above_the_free_gas_eV": {"r²SCAN+rVV10": 0.21, "rev-vdW-DF2": 0.32, "PBE0-D3(BJ)": 0.13, "r²SCAN": 0.34}, "r²SCAN+rVV10": {"zero-point_energy_above_the_free_gas's_eV": 0.16, "gas's_wavenumbers_per_cm": [390, 490, 550, 620, 720, 4260], "gas's_bonds_Å": [0.75], "nearest_contacts_Å": "H···O 2.08, H···O 2.27, H···O 2.38, H···O 2.55, H···O 2.58, H···O 2.61", "gas's_Bader_charge": -0.03, "from_its_centre_to_the_untouched_film's_nearest_atom_Å": 2.14, "film's_largest_move_Å": "O 0.63", "film's_strain_energy_eV": 0.06, "film's_bonds_changed": {"broken": {"Hf–O": 1}, "made": {"Hf–O": 1}}, "gas's_atoms_from_its_centre_Å": "H 0.19 0.00 0.32; H -0.19 0.00 -0.32", "film's_atoms_within_4_Å_of_that_centre": "O -1.33 0.61 -1.95; O 2.30 -0.38 1.09; O 1.49 1.34 -1.69; O -0.32 -1.00 2.42; O -0.06 -2.62 0.47; O 1.07 -1.67 -1.81; Hf 2.46 -0.38 -1.08; O -2.36 0.32 1.31; O -0.38 2.29 1.42; Hf -1.78 -1.69 1.34; O -2.24 -1.79 -0.67; Hf -0.25 2.32 -2.14; Hf -0.56 -2.81 -1.53; Hf -2.26 2.30 0.60; Hf -0.80 0.87 3.10; Hf 1.66 -1.63 2.59; Hf -3.24 -0.27 -1.83; O 2.38 2.72 1.17; O 1.23 0.38 3.59; O -1.65 3.33 -1.03; O 0.93 3.69 -1.22; O 3.81 1.14 -0.41"}}}, "notes_on_the_results": {"doubts": ["The gas broke up or bonded to the film in 95 of the learned potential's 1424 relaxations to a site. Those runs are left out. Many starts force it into tight places, so that share isn't a likelihood. Such a reaction could hold it more tightly, or carry it through in another form."]}, "run_times": ["r²SCAN+rVV10 relaxation and vibrations of the free gas, in VASP (2 atoms): 198 s on 16 vCPUs (AMD EPYC).", "single points in r²SCAN+rVV10, then rev-vdW-DF2, then r²SCAN, then PBE0-D3(BJ), in VASP, 16 runs (2 to 110 atoms): 162 to 6,091 s each on 16 vCPUs (AMD EPYC, Intel Xeon).", "r²SCAN+rVV10 relaxation of the film alone, in VASP, 12 runs (108 atoms): 237 to 1,344 s each on 16 vCPUs (AMD EPYC, Intel Xeon).", "the search for sites and paths with the learned potential PET-MAD-S 1.6, 5 runs (110 atoms): 4,268 to 10,725 s each on 16 vCPUs (AMD EPYC, Intel Xeon).", "r²SCAN+rVV10 relaxation of the gas at a site, in VASP, 13 runs (110 atoms): 243 to 537 s each on 16 vCPUs (AMD EPYC, Intel Xeon).", "r²SCAN+rVV10 search for the saddle at a top, in VASP, 36 runs (110 atoms): 345 to 2,423 s each on 16 vCPUs (AMD EPYC, Intel Xeon).", "r²SCAN+rVV10 relaxations from both sides of the highest top, in VASP, 5 runs (110 atoms): 1,238 to 2,302 s each on 16 vCPUs (AMD EPYC, Intel Xeon).", "single points in r²SCAN+rVV10, in VASP, 10 runs (108 atoms): 397 to 1,012 s each on 16 vCPUs (AMD EPYC, Intel Xeon).", "r²SCAN+rVV10 vibrations of the gas in the held film, in VASP, 10 runs (110 atoms): 715 to 2,086 s each on 16 vCPUs (AMD EPYC, Intel Xeon)."]}